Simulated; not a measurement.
{"formula": "Sc3Rh4P4", "space_group": "Immm", "property": "optical response and colour of a metal", "method": {"name": "r²SCAN", "program": "dft", "known_error": "In our tests on 21 metals, its reflectance near 633 nm missed the measured one by 4 percentage points in the median, but by 19 to 28 in copper, TiN and AuAl₂, and in an earlier test by 38 in VN."}, "notes": ["The spectrum is that of independent particles, without local fields or spin–orbit coupling. The free electrons' damping isn't calculated, but taken as 0.1 eV. The transitions between bands are smeared by 0.1 eV, and their lifetimes, which would smooth peaks and dips, are left out.", "A reflectance is a flat surface's at normal incidence, and the colour is that of its mirror reflection in daylight. They and ε are means over polarisations. The film is free-standing and has that mean ε, and the sunlight is AM1.5G. The sphere is far smaller than the wavelength, and a value for a range is a mean over photon energy. The dip is the lowest clear local minimum from 390 to 750 nm, and its place is only rough.", "The lowest plasmon is taken as the first energy at which ε₁ rises through zero with an ε₂ under 2, or under 5 if that zero is sharp. The strongest peak of energy loss can lie far higher. Over 8 eV ε₁ often grazes zero, so the plasmon can be many eV wide, and another zero could have counted. Its energy hasn't been tested against measurement."], "structure": {"cell": {"a": 3.818, "b": 6.771, "c": 12.711}, "sites": [["Sc", "2a", 0, 0, 0], ["Sc", "4j", 0.5, 0, 0.3801], ["Rh", "8l", 0, 0.2961, 0.3265], ["P", "4h", 0, 0.1973, 0.5], ["P", "4i", 0, 0, 0.2209]], "relaxed_in": "r²SCAN", "starting_structure": "a calculated one from the Alexandria database"}, "values": {"unscreened_plasma_energy_of_free_electrons_eV": 3.08, "least_unscreened_plasma_energy_over_polarisations_eV": 1.96, "polarisation_of_plasmon_and_onset": "along a", "lowest_plasmon_eV": 19.65, "interband_onset_eV": null, "reflectance_percent": {"450 nm": 49, "550 nm": 49, "633 nm": 46, "650 nm": 45}, "permittivity_at_633_nm": {"ε1": 12, "ε2": 17}, "dip_in_reflectance": {"wavelength_nm": 700, "reflectance_percent": 44}, "interband_ε2": {"0.5 eV": 34, "0.75 eV": 23, "1 eV": 18, "1.25 eV": 19, "1.5 eV": 18, "2 eV": 18, "3 eV": 16, "5 eV": 8.7}, "colour_CIELAB": {"L*": 75, "a*": -2, "b*": -1, "C*": 2}, "sunlight_absorbed_by_an_opaque_piece_percent": 51, "daylight_through_a_10_nm_film_percent": 22, "width_of_hyperbolic_range_eV": 0.0, "absorption_of_a_small_sphere_in_water_um2_per_um3": {"400 to 700 nm": 11, "700 to 1350 nm": 5.5}, "mean_interband_ε2_from_800_to_2500_nm": 21}, "ground_state": {"method": "r²SCAN", "program": "dft", "energy_above_hull_meV_per_atom": 23, "magnetic_order": "none"}, "notes_on_the_results": {"notes": ["The free electrons' plasma energy is 3.08 eV (3.7 along a, 2.0 along b and 3.3 along c). The plasmon is given for light polarised along a, where the crystal conducts best. That polarisation's ε₁ first rises through zero at 0.93 eV, but with an ε₂ of 16 that is too damped to count as a plasmon. The lowest zero that is sharp, or has little loss, is the plasmon at 19.65 eV.", "Up to 8 eV, the mean ε₂ of the transitions between bands has a local peak of 20 at 2.2 eV. For light polarised along a, the ε₂ of the transitions between bands is already over 1 at 0.3 eV, the lowest energy that is looked at, so no onset is given. A clear window, in which it stays under 1 just above the plasmon, is looked for only where the plasmon lies under 5 eV.", "At 633 nm, by axis, ε is 7.4 + 11i along a, 17 + 23i along b and 11 + 18i along c. Depending on the polarisation, it reflects 39% along a, 52% along b and 46% along c, a contrast of 13 points.", "The absorption of a small sphere of it in water has no strong, clear peak between 0.5 and 5 eV, but rises to 51 μm² per μm³ by 5 eV. The sphere's plasmon needs ε₁ near −3.5 and a small ε₂.", "From 2.88 eV to 4.08 eV, ε₁ is negative for one polarisation and positive for another, and that is the widest of several such stretches. But to count as hyperbolic it has to be larger in size than ε₂ in both, and no such range is 0.05 eV wide. Within that stretch it comes nearest at 3.40 eV, where ε is 3.5 + 11i along a, −2.2 + 13i along b and 0.29 + 16i along c."]}, "run_times": {"this_property": ["r²SCAN single point with independent-particle optics (11 atoms, 432 k-points, 147 bands, k·p interpolation between the k-points): 2.7 min on 4 vCPUs (AMD EPYC)."]}}